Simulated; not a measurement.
{"formula": "Sr3Sc2O5Se", "space_group": "P4/mmm", "property": "large polarons", "method": {"name": "r²SCAN, by Fröhlich's model and Feynman's solution of it, from the band masses, the Born charges and the vibrations at Γ", "program": "dft", "known_error": "In our tests on six simple semiconductors and halides, the electrons' coupling lay within 20% of the value that follows from measurements in five (listed by Devreese, arXiv:cond-mat/0004497) and was half of it in CuCl (whose measured phonon we took from memory), and holes, edges of d or f bands and compounds of Pb, Bi or Po weren't tested."}, "notes": ["Spin–orbit coupling is left out. Where an edge is made of the levels of Se, other than s levels, it can change that carrier's mass severalfold, and the other values change with the mass.", "Masses are in electron masses, at the polar phonons' energy from each band edge, and α is the Fröhlich coupling. The model leaves out short-range forces, which can trap a carrier whatever its α.", "The remaining notes are on the crystal's structure and ground state.", "The gap in r²SCAN is typically 20 to 30% too narrow, by our tests."], "values": {"electron_frohlich_coupling": null, "electron_polaron_binding_meV": null, "electron_polaron_mass_m_e": null, "hole_frohlich_coupling": 8.4, "hole_polaron_binding_meV": null, "hole_polaron_mass_m_e": null, "mean_longitudinal_polar_phonon_meV": 37}, "structure": {"cell": {"a": 4.089, "c": 10.923}, "sites": [["Sr", "1a", 0, 0, 0], ["Sr", "2g", 0, 0, 0.3407], ["Sc", "2h", 0.5, 0.5, 0.1806], ["O", "1c", 0.5, 0.5, 0], ["O", "4i", 0, 0.5, 0.2038], ["Se", "1d", 0.5, 0.5, 0.5]], "relaxed_in": "r²SCAN", "starting_structure": "a calculated one, made by putting other elements into a structure from the Materials Project or the Crystallography Open Database and relaxing it with the learned potential PET-OMat"}, "ground_state": {"method": "r²SCAN", "program": "dft", "energy_above_hull_meV_per_atom": 27, "magnetic_order": "none"}, "notes_on_the_results": {"notes": ["ε∞ is 4.36 and ε₀ is too large to be sure of, and 1/ε∞ − 1/ε₀, as a mean over directions, is 0.216. The longitudinal polar modes that screen most lie between 10 and 94 meV. One mean stands for them only roughly.", "Electrons, at Γ: the conductivity mass is 0.56, and α uses ⟨√m⟩² = 0.57. Summed over the polar modes, α is 3.45, and with a mean phonon of 37 meV the length √(ħ/2mω) is 13.4 Å. The polaron is bound by 134 meV, and its mass is 1.2. None of these numbers for the electrons counts as a value, since in r²SCAN another valley at M, or a flat stretch of the band, lies within 0.05 eV of their edge, and the model leaves that out.", "Holes, at X: the conductivity mass is 1.1, and α uses ⟨√m⟩² = 3.5. Summed over the polar modes, α is 8.40, and with a mean phonon of 37 meV the length √(ħ/2mω) is 5.5 Å. The polaron is bound by 384 meV, and its mass is 300. With the band's anisotropy, the coupling adds to the polaron's mass, to first order, as α = 17.15 would in a round band. By direction and band, the masses run from about 0.35 to 69 or more, so one mass stands for them only roughly. The polaron's binding and mass count as no value, since so strongly coupled a carrier may well trap itself and hop, which a large polaron's model doesn't describe. Many carriers would lie further from the edge than the band was followed, so the conductivity mass and the polaron's mass are rough. At Γ the valence bands are within 0.03 eV of this edge, which a parabola with that conductivity mass wouldn't be, so the holes' values are rough.", "Each band within 0.12 eV of an edge is calculated out to 0.4 Å⁻¹ from it, and interpolated smoothly between the calculated directions. The conductivity mass is from the carriers' mean squared speed in those bands, by Boltzmann's weights. Their kT is set to two fifths of the phonons' energy, so that a parabolic band's current would be carried at that energy.", "For the coupling and the range of masses, a band is taken as a parabola in each direction, which understates α and the polaron's mass where it flattens further out. Where it doesn't reach the phonons' energy, the parabola is fitted where it comes nearest to that, and is rough. In the coupling, a split-off band counts by its Boltzmann factor at 300 K, or is left out if it's over 0.04 eV away and flat in some direction. A polaron's mass is the conductivity mass times the factor that Feynman's whole solution gives for the ellipsoid that best fits its band."]}, "run_times": {"this_property": ["r²SCAN DFPT Γ-point phonons, permittivity and Born charges with their ground state (11 atoms, 64 k-points, further k-points of its own for the field's response): 17 s on 16 vCPUs (AMD EPYC).", "r²SCAN single point with band energies, 5 runs (11 atoms, 64 k-points): from 8 s (bands at 10 k-points) to 17 s (bands at 56 k-points) on 4 vCPUs (Intel Xeon), summing to 55 s.", "r²SCAN single point with band energies (11 atoms, 64 k-points, bands at 169 k-points): 22 s on 4 vCPUs (Intel Xeon).", "Together these used 9.7 vCPU-minutes."]}}